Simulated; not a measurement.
{"formula": "CH5ClN6", "space_group": "P2_1/c", "property": "refractive index and optical absorption", "method": {"name": "r²SCAN+rVV10 by independent particles, moved to HSE06's gap, without excitons, local fields, phonons or spin–orbit coupling", "program": "dft", "known_error": "In our tests on three crystals of molecules or rare-gas atoms the refractive index was 6 to 9% too high, partly because their relaxed cells are denser than the measured ones."}, "notes": ["Local fields, which are strong in a molecule or a molecular ion, would lower the index most along its bonds, and can halve the birefringence.", "The onsets rest on HSE06's gap, which is too narrow in such crystals, and leave out excitons, which lower a real edge and so take back much of that error, or reverse it. In our two tests, that gap lay 0.3 and 0.4 eV above the measured edge of absorption.", "The remaining notes are on the crystal's structure and ground state.", "In a crystal of molecules, the gap in r²SCAN+rVV10 was typically 35 to 45% narrower than by G₀W₀ in our tests."], "values": {"refractive_index_at_long_wavelengths": 1.68, "electronic_permittivity": 2.83, "refractive_index_at_589_nm": 1.7, "refractive_index_at_589_nm_by_polarisation": {"at 23° from a": 1.65, "along b": 1.67, "at 59° from c": 1.78}, "birefringence_at_long_wavelengths": 0.122, "birefringence_at_589_nm": 0.126, "abbe_number": 44, "onset_of_direct_absorption_at_1_per_μm_eV": 5.52, "onset_above_band_gap_eV": 0.05, "onset_of_direct_absorption_at_10_per_μm_eV": 5.74, "direct_absorption_at_589_nm_per_μm": 0, "efficiency_of_an_ideal_solar_cell_0.5_μm_thick_by_direct_absorption_percent": 0.0}, "structure": {"cell": {"a": 4.747, "b": 23.804, "c": 5.794, "beta": 125.82}, "sites": [["C", "4e", 0.2525, 0.0901, 0.2745], ["H", "4e", 0.3589, 0.0406, 0.6267], ["H", "4e", 0.2436, 0.6927, 0.1021], ["H", "4e", 0.2829, 0.6194, 0.8885], ["H", "4e", 0.3599, 0.1995, 0.3307], ["H", "4e", 0.3984, 0.1763, 0.0695], ["N", "4e", 0.0264, 0.5924, 0.4927], ["N", "4e", 0.1094, 0.5268, 0.2746], ["N", "4e", 0.2038, 0.0501, 0.4109], ["N", "4e", 0.2422, 0.5525, 0.5117], ["N", "4e", 0.4467, 0.6198, 0.1077], ["N", "4e", 0.5053, 0.1755, 0.2868], ["Cl", "4e", 0.2754, 0.1981, 0.6773]], "relaxed_in": "r²SCAN+rVV10", "starting_structure": "a measured one from the Crystallography Open Database"}, "ground_state": {"method": "r²SCAN+rVV10", "program": "dft", "energy_above_hull_meV_per_atom": 292, "magnetic_order": "none"}, "notes_on_the_results": {"notes": ["Every transition is moved up by 1.13 eV, which makes the least direct gap 5.47 eV, as in HSE06. That is also its band gap.", "The transition across r²SCAN+rVV10's least direct gap, at Γ, is forbidden or nearly so: its Kane energy 2|p|²/m is under 0.01 eV. The first transition at that point whose mean Kane energy is 1 eV or more lies 1.36 eV higher.", "Some polarisation reaches 1 per μm at 5.51 eV, and at 6.09 eV all of them do, a spread of 0.58 eV. The first polarisation lies along c and the last nearly perpendicular to the bc plane, 87° apart.", "Up to 12 eV, the mean ε₂, smoothed by 0.1 eV, has 5 peaks, of which the lowest in energy and the most prominent are 1.1 at 6.1 eV, 3.3 at 7.1 eV, 2.1 at 8.0 eV and 3.9 at 9.1 eV."]}, "run_times": {"this_property": ["HSE06 single point with band energies (52 atoms, 15 k-points, bands at 7 k-points): 45 s on 16 vCPUs (Intel Xeon).", "r²SCAN+rVV10 single point with independent-particle optics (52 atoms, 32 k-points, 16-point k-mesh for the optics, 220 bands, k·p interpolation between the k-points): 25 s on 16 vCPUs (Intel Xeon).", "r²SCAN+rVV10 single point with independent-particle optics (52 atoms, 32 k-points, 1 k-point for the optics, 80 empty bands): 35 s on 16 vCPUs (Intel Xeon).", "Together these used 28 vCPU-minutes."]}}